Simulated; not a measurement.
{"formula": "AgSn2TeS3", "space_group": "R-3m", "property": "surface energy and band edges", "of": {"face": "(0 0 0 1)", "termination": "half a plane of Sn, with Te at 1.49 Å beneath it as cut"}, "method": {"name": "r²SCAN+rVV10 on a slab, with HSE06 for the band edges that are marked so", "program": "dft", "known_error": "In our tests on ten faces, ionisation energies were on average 0.4 eV off in HSE06 and 0.8 in r²SCAN, and up to 1.1 and 1.7 too low (MgO), and seven faces' affinities 0.3 and 0.4 eV off on average, and up to 0.9 and 1.2; the surface energy is untested."}, "notes": ["The cut leaves half of one plane on each side, and a face that ends in a whole plane can have very different values.", "The cut breaks 5.6 Sn–S (2.88 Å) and 3.8 Ag–Te (3.37 Å) bonds per nm², for the two new faces together.", "The slab is bare and stoichiometric. A learned potential (PET-OMat) chose its cut and starting positions, from which r²SCAN+rVV10 relaxed it, with its middle held. A reconstruction may have been missed.", "The values leave out spin–orbit coupling.", "The remaining notes are on the crystal's structure and ground state.", "r²SCAN+rVV10 puts Cu's and Ag's filled d levels too high, so such a compound's gap is typically 0.6 to 1.1 eV too narrow, and can close."], "structure": {"cell": {"a": 7.841, "c": 20.267}, "sites": [["Ag", "6c", 0, 0, 0.4261], ["Sn", "3a", 0, 0, 0], ["Sn", "9d", 0.5, 0, 0.5], ["Te", "6c", 0, 0, 0.2597], ["S", "18h", 0.153, 0.847, 0.0982]], "relaxed_in": "r²SCAN+rVV10", "starting_structure": "a calculated one from the Alexandria database", "slab": {"atoms": 84, "thickness_A": 20.3, "surface_cell": {"a": 7.84, "b": 13.58, "gamma": 90.0}}}, "values": {"surface_energy_J_per_m2": 0.22, "ionisation_energy_eV": 4.87, "electron_affinity_eV": 4.76, "ionisation_energy_hse06_eV": 5.07, "electron_affinity_hse06_eV": 4.59, "gap_at_face_eV": 0.1, "tensile_surface_stress_averaged_over_directions_N_per_m": 0.3, "outer_atoms_move_out_from_slab_middle_A": {"Sn": -0.43}}, "ground_state": {"method": "r²SCAN+rVV10", "program": "dft", "energy_above_hull_meV_per_atom": 60, "magnetic_order": "none"}, "run_times": {"this_property": ["The learned potential PET-OMat, first guess at the structure, which DFT may not use (14 atoms): 14 s on 4 vCPUs (AMD EPYC).", "The learned potential PET-OMat, screening and relaxations of candidate slabs, 3 runs (at most 128 atoms): from 99 s (1 face) to 6.5 min (13 faces) on 16 vCPUs, summing to 11 min.", "r²SCAN+rVV10 relaxation in a fixed cell, 6 runs (cell with vacuum): from 56 s (56 atoms, 6 k-points, 7 steps) to 9.6 min (140 atoms, 4 k-points, 10 steps) on 16 vCPUs, summing to 22 min.", "r²SCAN+rVV10 single point, 19 runs: from 14 s (28 atoms, 60 k-points) to 6.0 min (70 atoms, 28 k-points, cell with vacuum) on 16 vCPUs, summing to 30 min.", "r²SCAN+rVV10 single point, 2 runs (14 atoms): 37 s (96 k-points) and 51 s (160 k-points) on 4 vCPUs (Intel Xeon).", "r²SCAN+rVV10 single point with band energies, 3 runs (cell with vacuum): from 96 s (84 atoms, 12 k-points, bands at 14 k-points) to 11 min (140 atoms, 6 k-points, bands at 14 k-points) on 16 vCPUs, summing to 19 min.", "r²SCAN+rVV10 single point with band energies, 2 runs (14 atoms, bands at 1 k-point): 12 s (50 k-points) and 13 s (4×4×4 k-mesh) on 4 vCPUs (Intel Xeon).", "HSE06 single point with band energies (14 atoms, 50 k-points, bands at 1 k-point): 49 s on 16 vCPUs (Intel Xeon).", "HSE06 single point (14 atoms, 50 k-points): 90 s on 16 vCPUs (AMD EPYC).", "HSE06 single point, 2 runs (cell with vacuum): 5.3 min (56 atoms, 6 k-points) and 8.6 min (84 atoms, 4 k-points) on 16 vCPUs (AMD EPYC).", "Together these used 26 vCPU-hours.", "These runs were for 6 cuts of its faces together."]}}